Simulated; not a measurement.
{"fragment": "CH2CC", "formula": "C3H2", "face": "θ-CuAl₂(101)", "about": "Part of a network of reactions for the thermal atomic layer deposition of CuAl2 on itself. The slab was cut from the crystal at rev-vdW-DF2's lattice (a = 6.044, c = 4.870 Å), and is 6.3 Å thick, with its lowest 42% of atoms held and Al and Cu outermost. In rev-vdW-DF2 its surface energy is 20% above that of the lowest face that was tried, (001), at chemical potentials midway between those of the film's equilibria with its two neighbouring solids. In rev-vdW-DF2's tests of this slab with Cl, CO and an adatom, a finer k-mesh than the energies' moved an energy of adsorption by up to 0.03 eV (2.5%), a wider cell (where the site was the same) by 0.01 eV (1.1%), and more held layers by 0.11 eV (10.4%), where the percentages are of those energies' mean size. By rev-vdW-DF2's static energies this ending would take up more Al even at the film's Al-poor limit, so a lone fragment here binds to a face that would probably be partly covered. The film is taken to be this form of the crystal, though it may grow in another, or be amorphous.", "method": "Plane-wave PAW DFT. rev-vdW-DF2 made the structures and vibrations, from starts that learned potentials proposed, and r²SCAN+rVV10, optB88-vdW and RPBE are single points on those structures. optB88-vdW is close kin to rev-vdW-DF2, so their agreement shows little, and RPBE has no dispersion, so it binds large fragments too weakly. A star marks what is adsorbed. Each fragment is alone in its cell on a clean face, where a film that grows is crowded and rough. Energies are electronic, with no zero-point energy unless they say so. The slab is Al48Cu24, with its lowest 30 atoms held, in a cell of 1.41 nm² by 22.5 Å, with a dipole correction. Its k-mesh is 2×2 shifted for structures and 3×3 shifted for energies, which are extrapolated from a Gaussian smearing of 0.2 eV. Each energy had a search for lower electronic states. rev-vdW-DF2's also tested for a magnet, and the other methods have spin only where it found one. Free molecules and solids were relaxed in rev-vdW-DF2 too, in cells and meshes of their own, and each method has one cutoff for them and the slab. Atoms count as bonded within 1.22 times the sum of their covalent radii plus 0.1 Å, and hollows of different stacking aren't told apart. Wavenumbers are with the slab held still, so by the reduced mass the stretch of a bond to one of its atoms is too low, by up to about half where that atom is much the lighter.", "search": "The learned potential PET-MAD relaxed 112 starts, which were made by docking it at random sites. It then tried 64 changes to the lowest. Another learned potential relaxed 144 more starts. DFT relaxed 5 of the proposed structures.", "known_errors": ["Against 9 binding energies of H, O and small molecules on Ru, Rh and Ir, derived from measurements, the mean absolute error was 0.33 eV (29% of the mean size) in rev-vdW-DF2, 0.49 (43%) in r²SCAN+rVV10, 0.33 (29%) in optB88-vdW and 0.29 (25%) in RPBE. In rev-vdW-DF2, all of them were too strong. RPBE's error is mostly that of NH₃ and two alkanes, which it binds too weakly or not at all. In rev-vdW-DF2, 7 differences between them of over 0.2 eV (0.61 on average) were 25% off, and 100% had the right sign. So rev-vdW-DF2 missed our pass mark (0.2 eV and 25%, with differences under 50% off and 85% right in sign). Trends between faces are barely tested. No measured case had a halogen, a precursor or a large ligand, or was on Mo or a compound.", "A random 75 early fragments were searched again, about three times as hard and from another seed. In rev-vdW-DF2 that found a state over 0.1 eV lower (3% of a mean formation energy) in 6 of them, by at most 0.8 eV. The larger ones among them had had about 50 to 65 starts on PET-MAD, where later ones have 112."], "formation_energy_eV": {"reaction": "3 CH4(g) → CH2CC* + 5 H2(g)", "rev-vdW-DF2": 4.25, "r²SCAN+rVV10": 4.73, "optB88-vdW": 4.17, "RPBE": 5.26, "range": "1.09 eV, 24% of their mean size (0.56 eV without RPBE)", "signs": "agree"}, "in_rev-vdW-DF2": {"bonded": "C to 3 Al; C to 1 Al and 1 Cu; C to 1 Cu", "bonds_to_the_slab_Å": {"C1–Al(s)": [2.0, 2.03, 2.08], "C2–Al(s)": [2.01], "C2–Cu(s)": [2.24], "C3–Cu(s)": [2.21]}, "own_bonds_Å": {"C1–C2": 1.45, "C2–C3": 1.39, "C3–H4": 1.09, "C3–H5": 1.1}, "bader_charge_e": -2.58, "bader_charges_e": {"C1": -1.83, "C2": -0.67, "C3": -0.14, "H4": 0.03, "H5": 0.02}, "work_function_eV": {"clean": 4.6, "with_it": 4.46}, "d_band_centre_of_the_bonded_atoms_when_clean_eV": -3.3, "largest_move_of_a_slab_atom_Å": 0.66, "wavenumbers_cm-1": "184 216 296 359 426 500 572 721 845 948 1053 1335 1458 2978 3086", "poses_and_their_eV_above_it_on_the_structures_mesh": [["C to 3 Al; C to 1 Al and 1 Cu; C to 1 Cu", 0.0], ["C to 2 Al and 1 Cu; C to 1 Cu; C to 1 Al", 0.32], ["C to 2 Al and 1 Cu; C to 1 Cu; C to 1 Al", 0.38], ["C to 2 Al and 1 Cu; C to 1 Al", 0.47]], "structure_Å": "C1 0.00 0.00 0.07; C2 1.16 0.42 0.84; C3 1.90 -0.33 1.74; H4 2.69 0.12 2.34; H5 1.52 -1.30 2.09; Al(s) 0.76 -0.31 -1.84; Al(s) -1.35 1.39 -0.42; Al(s) -1.08 -1.71 -0.02; Cu(s) 2.92 -0.49 -0.21; Al(s) 1.63 2.17 -0.03"}, "run_times": ["a search for a fragment's poses with the learned potential PET-MAD (77 atoms): 301 s on 16 vCPUs (AMD EPYC).", "relaxations with a learned potential, and not DFT (77 atoms): 23 s on one shared H100.", "rev-vdW-DF2 relaxation of a slab, 6 runs (72 to 77 atoms): 39 to 342 s each on 16 vCPUs (AMD EPYC, Intel Xeon).", "rev-vdW-DF2 single point on a slab, with a search for lower electronic states, 3 runs (72 to 77 atoms): 18 to 279 s each on 16 vCPUs (AMD EPYC, Intel Xeon).", "r²SCAN+rVV10 single point on a slab, with a search for lower electronic states, 2 runs (72 to 77 atoms): 152 to 182 s each on 16 vCPUs (Intel Xeon).", "optB88-vdW single point on a slab, with a search for lower electronic states, 2 runs (72 to 77 atoms): 28 to 101 s each on 16 vCPUs (AMD EPYC, Intel Xeon).", "RPBE single point on a slab, with a search for lower electronic states, 2 runs (72 to 77 atoms): 21 to 34 s each on 16 vCPUs (AMD EPYC).", "rev-vdW-DF2 force constants of an adsorbate by finite differences in the DFT code (77 atoms): 389 s on 16 vCPUs (Intel Xeon)."]}